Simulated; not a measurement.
{"formula": "Ta2Fe6B", "space_group": "I4/mmm", "property": "relaxed structure and formation energy", "method": {"name": "r²SCAN", "program": "dft", "known_error": "On magnetic metals in our tests, it missed measured formation enthalpies by 0.08 eV per atom and volumes by 2% on average. Its competing phases and elements may have used any of our builds. Put on one zero, their energies agreed within 0.13 meV per atom in nine of ten, but about one magnetic run in fifty ended in another state."}, "notes": ["A learned potential took the relaxation's first steps, and DFT finished it. No distortion of lower symmetry was looked for, except any that an order of spins or orbitals brings, so the crystal may be unstable against one.", "The values with spin–orbit coupling rest on a further run, with no atom moved and the spins started along c. All the others leave it out.", "The hull is built from a list of measured and predicted phases of these elements, in the same method. Most of those were relaxed by a learned potential and then loosely by DFT, which in a few left the potential's cell as it was.", "In our tests the cohesive energies of 22 transition metals missed by 0.4 eV per atom on average, and a compound carries its elements' errors in proportion.", "The states at the Fermi level are averaged over about 0.1 eV.", "A label such as Fe1 counts that element's sites, in the structure's order.", "The formation energy is relative to bcc Ta, ferromagnetic bcc Fe and α-rhombohedral B.", "Our list of phases has no other structure of this formula, so none was compared.", "r²SCAN puts the magnetic metals Cr, Fe and Co too low in energy beside many of their compounds, so one that has been made can seem unstable, most of all where that element is among its competing phases. In our tests, the formation energies of CoSb, Co₂P, Zr₂Co, HfCo₂, FeGe, FeSi and Cr₃Si lay about 0.1 to 0.2 eV per atom above measured ones, but those of Pt's alloys with Cr or Fe (CrPt₃, FePt, FePt₃ and Fe₃Pt) lay about as far below.", "r²SCAN can give a metal moments that are too large, or that the real one lacks, and can choose the wrong order."], "caution": "Some of these results are doubtful; see the notes after them.", "values": {"formation_energy_eV_per_atom": 0.076, "energy_above_hull_meV_per_atom": 304, "cohesive_energy_eV_per_atom": 5.49, "band_gap_eV": 0.0, "states_at_fermi_level_per_eV_per_atom": 0.72, "unenhanced_sommerfeld_coefficient_mJ_per_K2_per_mol_of_atoms": 1.69, "density_g_per_cm3": 10.98, "volume_Å3_per_atom": 11.89, "magnetic_order": "antiferromagnetic", "kind_of_order_is_decided_in_this_method": true, "net_moment_μB_per_formula_unit": 0.0, "formation_energy_with_spin_orbit_eV_per_atom": 0.073, "band_gap_with_spin_orbit_eV": 0.0, "states_at_fermi_level_with_spin_orbit_per_eV_per_atom": 0.73, "dimensions_of_bonding": 3, "is_polar": false, "nearest_neighbours_Å": {"Fe–B": 1.95, "Ta–Fe": 2.6}, "neighbours": {"Ta": "12 Fe (4 at 2.60 and 8 at 2.70 Å) [cuboctahedron]", "Fe1": "1 B at 2.01 Å, 8 Fe (4 at 2.60 and 4 at 2.80 Å) and 4 Ta at 2.60 Å", "Fe2": "1 B at 1.95 Å, 8 Fe at 2.44 to 2.80 Å and 4 Ta at 2.70 Å", "B": "6 Fe (4 at 1.95 and 2 at 2.01 Å) [BFe₆ octahedron]"}, "shortest_distances_of_other_pairs_Å": {"Ta–Ta": 3.68}, "lowest_mixture_of_other_formulas": [{"formula": "TaFe5", "space_group": "F-43m", "share_of_atoms": 0.667, "formation_energy_eV_per_atom": -0.043, "structure_is_from": "Alexandria"}, {"formula": "Ta2FeB2", "space_group": "P4/mbm", "share_of_atoms": 0.278, "formation_energy_eV_per_atom": -0.717}, {"formula": "Fe", "share_of_atoms": 0.056}], "energy_above_that_mixture_meV_per_atom": 304}, "structure": {"cell": {"a": 5.202, "c": 7.91}, "sites": [["Ta", "4d", 0, 0.5, 0.25], ["Fe", "4e", 0, 0, 0.2544], ["Fe", "8h", 0.2653, 0.2653, 0], ["B", "2a", 0, 0, 0]], "relaxed_in": "r²SCAN", "before_relaxation": {"source": "a guess, made by putting other elements into a known structure and scaling its cell", "space_group": "Fm-3m", "cell": {"a": 7.455}, "sites": [["Ta", "8c", 0.25, 0.25, 0.25], ["Fe", "24e", 0.2596, 0, 0], ["B", "4a", 0, 0, 0]]}}, "repeats": [{"of": "relaxation and ground state", "report": ["It gave no result. It was stopped before it finished."], "run_times": {"this_calculation": ["The learned potential PET-OMat, finite-difference Hessian to precondition DFT's relaxation (18 atoms): 11 s on 4 vCPUs (AMD EPYC)."]}}], "notes_on_the_results": {"notes": ["The crystal's relaxation began in space group Fm-3m with 9 atoms in the primitive cell, and didn't keep that symmetry.", "A non-collinear magnetic order, of which none was calculated, is likely to be lower."]}, "run_times": {"relaxation_and_ground_state": ["The learned potential PET-OMat, first guess at the structure, which DFT may not use (9 atoms): 6 s on 4 vCPUs (AMD EPYC).", "r²SCAN single point, 3 runs (9 atoms, spin-polarised): from 13 s (5×5×5 k-mesh) to 17 s (432 k-points, light settings) on 4 vCPUs (AMD EPYC), summing to 46 s.", "r²SCAN relaxation (9 atoms, 7×7×7 k-mesh, spin-polarised, 5 steps): 15 s on 4 vCPUs (AMD EPYC).", "r²SCAN relaxation, 6 runs (spin-polarised): from 11 s (9 atoms, 7×7×7 k-mesh, 7 steps) to 31 s (18 atoms, 245 k-points, 7 steps) on 16 vCPUs (AMD EPYC), summing to 2.1 min.", "r²SCAN single point, 21 runs (9 atoms): from 7 s (432 k-points, light settings) to 58 s (432 k-points, spin-polarised, light settings) on 4 vCPUs (AMD EPYC), summing to 7.0 min.", "r²SCAN single point, 12 runs (spin-polarised): from 6 s (18 atoms, 216 k-points, light settings) to 26 s (18 atoms, 512 k-points) on 16 vCPUs (AMD EPYC), summing to 2.7 min.", "r²SCAN single point with band energies (18 atoms, 392 k-points, bands at 123 k-points, spin-polarised): 36 s on 16 vCPUs (AMD EPYC).", "r²SCAN single point with density of states (18 atoms, 108 k-points, 864-point k-mesh for the density of states, spin-polarised): 20 s on 16 vCPUs (AMD EPYC).", "r²SCAN+SOC single point with density of states (18 atoms, 108 k-points, 864-point k-mesh for the density of states): 74 s on 16 vCPUs (AMD EPYC).", "Together these used 2.4 vCPU-hours."]}}